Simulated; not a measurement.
{"formula": "NaBaP3O9", "space_group": "P2_12_12_1", "property": "point defect", "of": {"defect": "interstitial Ba"}, "method": {"name": "HSE06 supercell at one k-point, with the atoms held where r²SCAN left them after a search in PBEsol, and corrected for its size", "program": "VASP 6.6.1, with our DFT code for the band gap and the permittivities, and pydefect 0.10.1 for the correction"}, "notes": ["Charges from +2 to −2 were calculated, in a supercell of 112 atoms whose images lie 11.5 Å apart. There, at one mean-value k-point, away from Γ, VASP relaxed 13 defect structures with PBEsol, and then, with r²SCAN, the best at each charge that the defect held. A relaxation stops, often at its first step in the second functional, once it is predicted to gain under 4 meV more in the first or 8 meV in the second, and that gain is counted. One that runs out of steps may have up to 50 meV left. The size correction (after Kumagai and Oba) uses a static permittivity of 5.9 to 6.4 by axis.", "The remaining notes are on the crystal's structure and ground state.", "The gap in r²SCAN is typically 20 to 30% too narrow, by our tests."], "caution": "Some of these results are doubtful; see the notes after them.", "structure": {"cell": {"a": 5.773, "b": 11.09, "c": 12.32}, "sites": [["Na", "4a", 0.102, 0.0245, 0.3647], ["Ba", "4a", 0.0965, 0.3925, 0.4176], ["P", "4a", 0.09, 0.2996, 0.6854], ["P", "4a", 0.1022, 0.6512, 0.6438], ["P", "4a", 0.115, 0.9121, 0.6292], ["O", "4a", 0.0106, 0.0611, 0.9275], ["O", "4a", 0.0218, 0.999, 0.5481], ["O", "4a", 0.0846, 0.1805, 0.7593], ["O", "4a", 0.0816, 0.4028, 0.7766], ["O", "4a", 0.1062, 0.7785, 0.58], ["O", "4a", 0.1224, 0.8038, 0.8846], ["O", "4a", 0.1576, 0.062, 0.1807], ["O", "4a", 0.169, 0.3741, 0.1943], ["O", "4a", 0.1845, 0.6931, 0.1271]], "relaxed_in": "r²SCAN", "starting_structure": "a measured one from the Crystallography Open Database"}, "values": {"host_band_gap_eV": 7.45, "stable_charges": [2], "further_charges_may_be_stable": true, "transition_levels": []}, "ground_state": {"method": "r²SCAN", "program": "our DFT code", "energy_above_hull_meV_per_atom": 0, "magnetic_order": "none"}, "notes_on_the_results": {"notes": ["VASP then ran HSE06 on five of the defect's structures and on the perfect cell, with the atoms held. Those are the states that were stable in r²SCAN or might become so, and the hybrid hasn't tested any other charge. The valence-band top is the perfect cell's highest level, moved by r²SCAN's step from its k-point to the true top, and the gap of 7.5 eV is HSE06's by our DFT code.", "The study in r²SCAN has these doubts. A charge more negative than 0 would be unusual for this defect, and isn't counted. Whether a charge more negative than +2 is stable isn't known, since that turns on an energy that this method can't give. The hybrid ran only on its structures, so a level beside a charge of −2 isn't settled here either.", "As the Fermi level rises through the gap, the defect's charge seems to go from +2 to −2. (+2/−2) isn't settled, and came out 5.24 eV above the valence-band top and 2.22 eV below the conduction-band bottom. It takes more than one electron at once (negative U), and there the charge +1 lies 0.68 eV higher, 0 lies 1.60 eV higher and −1 lies 0.58 eV higher.", "Counting from the valence-band top, the study from r²SCAN's energies, in the same gap, has (+2/−2) at 5.14 eV. Not all of that study's levels are settled.", "At a charge of +2, it has 8 O at 2.58 to 3.13 Å, and one Na atom has moved 3.6 Å away from it. At a charge of −2, it has 6 O at 2.57 to 2.91 Å and 1 P at 3.02 Å, and 2 O atoms have moved 1.3 to 1.6 Å off their sites.", "At a charge of −2 the defect has more electrons than its kind usually holds. The extra electrons may be trapped on the host's atoms beside it, and no run shows whether they would be lower if trapped far away.", "Only its likeliest places were calculated, so a lower one may have been missed. At a charge of +2 it has pushed one Na so far that it may have taken that atom's site, and left that atom as the interstitial. The two may then cost less apart. Only the nearest neighbours are listed, so longer bonds may be left out.", "HSE06 often makes so wide a gap too narrow, by a few tenths of an eV or, in the widest, by over 2 eV, so levels may lie further from one edge or both than is given, and one just inside the true gap may be missed."], "on_the_method": {"known_error": "This sort of defect wasn't checked systematically, but donors' levels deeper than 0.1 eV were 0.3 eV from measured ones on average, and anion vacancies' 0.5 eV."}}, "run_times": {"this_property": ["Our DFT code, r²SCAN single point (56 atoms, 12 k-points): 51 s on 4 vCPUs (AMD EPYC).", "Our DFT code, HSE06 single point with band energies (56 atoms, 8 k-points, bands at 2 k-points): 4.3 min on 32 vCPUs (AMD EPYC).", "Our DFT code, r²SCAN single point with band energies (56 atoms, 45 k-points, bands at 4 k-points): 24 s on 16 vCPUs (AMD EPYC).", "Our DFT code, r²SCAN DFPT Γ-point phonons, permittivity and Born charges with their ground state (56 atoms, 12 k-points, further k-points of its own for the field's response): 4.7 min on 16 vCPUs (AMD EPYC).", "pydefect, finite-size charge corrections, 18 runs: 2 to 4 s each on 4 vCPUs, summing to 47 s.", "Its runs, timed or not, include those on the perfect crystal, and the semilocal search for the defect's structures."]}}